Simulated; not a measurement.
{"formula": "CaPt2Zn9", "space_group": "I4_1/amd", "property": "electric field gradients and quadrupole couplings", "method": {"name": "r²SCAN", "program": "dft", "known_error": "These runs use's own PAW data, which differ from the ground state's."}, "notes": ["The gradients are for atoms at rest. Vzz is the tensor's principal value of largest size. A coupling is the size of eQVzz/h, for the isotope's tabulated quadrupole moment Q (Stone, IAEA, INDC(NDS)-0833, 2021). A site's number counts its element's sites in the structure's order.", "Spin–orbit coupling is left out, which can move the gradients at and beside Pt. In our tests it moved some heavy elements' by next to nothing, and Bi's in Bi₂Se₃ by over half.", "We haven't compared a gradient at Pt with measurement, so the known error doesn't cover it."], "caution": "Some of these results are doubtful; see the notes after them.", "structure": {"origin_choice": 2, "cell": {"a": 10.508, "c": 6.899}, "sites": [["Ca", "4a", 0, 0.75, 0.125], ["Pt", "8d", 0, 0, 0.5], ["Zn", "4b", 0, 0.25, 0.375], ["Zn", "32i", 0.1219, 0.041, 0.1795]], "relaxed_in": "r²SCAN", "starting_structure": "a calculated one from the Alexandria database"}, "values": {"sites": {"Ca": {"Vzz_1e21_V_per_m2": 0.07, "asymmetry": 0.0, "isotope": "43Ca", "quadrupole_coupling_size_MHz": 0.074, "highest_NQR_line_MHz": 0.016}, "Pt": {"Vzz_1e21_V_per_m2": 12.4, "asymmetry": 0.73, "Vzz_axis": "at 76° to its shortest bond (to Zn)"}, "Zn1": {"Vzz_1e21_V_per_m2": 4.37, "asymmetry": 0.0, "isotope": "67Zn", "quadrupole_coupling_size_MHz": 12.9, "highest_NQR_line_MHz": 3.87}, "Zn2": {"Vzz_1e21_V_per_m2": -4.33, "asymmetry": 0.83, "isotope": "67Zn", "quadrupole_coupling_size_MHz": 12.8, "highest_NQR_line_MHz": 3.47}}}, "ground_state": {"method": "r²SCAN", "program": "dft", "energy_above_hull_meV_per_atom": 10, "magnetic_order": "none"}, "notes_on_the_results": {"notes": ["By Löwdin's projections in the DFT code, Pt's d orbitals hold 9.38 electrons, and dxy + dx²−y² − (dxz + dyz)/2 − dz² is −0.01, with z along the axis of Vzz. These counts move charge from anions to cations, so they compare only between sites with like neighbours, and to about 0.03 electron. A positive imbalance makes Vzz more positive, but uneven p orbitals, which aren't counted, often outweigh it.", "The gradient at Pt is what is left of large parts that cancel.", "At Ca, Zn1 and Zn2, a coarser mesh of k-points may change the gradient by up to a quarter, or by 0.04 × 10²¹ V/m² where it is small.", "Where the asymmetry is near 1, Vzz's sign and axis say little."]}, "run_times": {"this_property": ["r²SCAN single point with electric field gradients (24 atoms, 500 k-points): 77 s on 4 vCPUs (Intel Xeon).", "r²SCAN single point with electric field gradients on a coarser k-mesh as a check (24 atoms, 256 k-points): 94 s on 4 vCPUs (Intel Xeon).", "r²SCAN single point (24 atoms, 256 k-points): 29 s on 16 vCPUs (AMD EPYC).", "Together these used 19 vCPU-minutes."]}}